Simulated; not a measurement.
{"formula": "Zr(AsO4)F", "space_group": "C2/m", "property": "Seebeck coefficient against doping and temperature", "of": {"carriers": "electrons"}, "method": {"name": "Boltzmann equation at a constant relaxation time, on r²SCAN's bands with spin–orbit coupling", "program": "The DFT code and BoltzTraP2 26.3.1", "known_error": "In our only tests with gaps over 1 eV in r²SCAN, on three oxides and TiCoSb, whose gaps reach 2.2 eV, it fell short of all 14 measured coefficients, typically by a third."}, "notes": ["BoltzTraP2 interpolated the bands from 162 k-points that symmetry leaves distinct, and misses further points near the edges by about 2 meV.", "Each mass is that of one parabolic band with as many electrons and the same conductivity or Seebeck coefficient.", "The values without an axis are for grains of all orientations side by side. In so low a symmetry the axes are the conductivity's principal ones, which are found anew at each doping and temperature.", "While one sign of carrier conducts, the coefficient depends on how the relaxation time changes with energy, and not on its length. The second set of values has scattering in proportion to the density of states, which in doped crystals missed measurements by more, nearly always falling short, and sometimes had the wrong sign.", "Doping only moves the Fermi level in the static crystal's bands, which is crude at 10²¹ per cm³. Phonon drag and polarons are left out, and whether the crystal can be so doped or so heated isn't calculated.", "The remaining notes are on the crystal's structure and ground state.", "The gap in r²SCAN is typically 20 to 30% too narrow, by our tests."], "caution": "Some of these results are doubtful; see the notes after them.", "structure": {"cell": {"a": 8.833, "b": 6.705, "c": 6.443, "beta": 107.53}, "sites": [["Zr", "4i", 0.2155, 0, 0.1188], ["As", "4i", 0.3501, 0, 0.7072], ["O", "4i", 0.231, 0, 0.4547], ["O", "4i", 0.4574, 0, 0.2646], ["O", "8j", 0.1956, 0.3145, 0.1406], ["F", "4i", 0.0247, 0, 0.8334]], "relaxed_in": "r²SCAN", "starting_structure": "a calculated one from the Alexandria database"}, "values": {"net_doping_per_cm3": [1e+18, 1e+19, 1e+20, 1e+21], "seebeck_coefficient_microvolt_per_K": {"300 K": [-651, -456, -278, -128], "600 K": [-774, -576, -379, -192], "900 K": [-824, -626, -428, -234]}, "seebeck_coefficient_with_scattering_by_density_of_states_microvolt_per_K": {"300 K": [-476, -280, -100, -22], "600 K": [-635, -437, -243, -84], "900 K": [-718, -520, -324, -144]}, "seebeck_coefficient_by_axis_microvolt_per_K": {"best conducting": {"300 K": [-656, -461, -281, -125], "600 K": [-772, -573, -376, -187], "900 K": [-818, -620, -422, -227]}, "second": {"300 K": [-640, -444, -267, -124], "600 K": [-773, -575, -379, -195], "900 K": [-826, -628, -430, -237]}, "third": {"300 K": [-656, -461, -287, -141], "600 K": [-781, -583, -386, -197], "900 K": [-832, -634, -436, -241]}}, "conductivity_over_relaxation_time_1e18_per_ohm_m_s": {"300 K": [0.016, 0.16, 1.4, 11], "600 K": [0.0093, 0.092, 0.91, 8.0], "900 K": [0.0068, 0.068, 0.67, 6.2]}, "conductivity_over_relaxation_time_by_axis_1e18_per_ohm_m_s": {"best conducting": {"300 K": [0.022, 0.22, 2.0, 16], "600 K": [0.013, 0.13, 1.3, 11], "900 K": [0.0093, 0.093, 0.92, 8.5]}, "second": {"300 K": [0.015, 0.15, 1.4, 9.4], "600 K": [0.0084, 0.084, 0.82, 7.1], "900 K": [0.0062, 0.062, 0.61, 5.7]}, "third": {"300 K": [0.011, 0.1, 0.94, 7.6], "600 K": [0.0065, 0.065, 0.64, 5.7], "900 K": [0.0049, 0.049, 0.49, 4.6]}}, "fermi_level_above_the_conduction_band_bottom_eV": {"300 K": [-0.11, -0.05, 0.01, 0.09], "600 K": [-0.32, -0.2, -0.08, 0.05], "900 K": [-0.56, -0.38, -0.2, -0.01]}, "conductivity_mass_in_electron_masses": {"300 K": [1.8, 1.8, 2.0, 2.6], "600 K": [3.0, 3.1, 3.1, 3.5], "900 K": [4.1, 4.1, 4.2, 4.5]}, "seebeck_mass_in_electron_masses": {"300 K": [3.4, 3.5, 4.0, 4.9], "600 K": [4.4, 4.4, 4.4, 4.5], "900 K": [4.3, 4.3, 4.3, 4.3]}, "highest_power_factor_over_relaxation_time_1e10_W_per_m_K2_s": {"300 K": 18, "600 K": 29, "900 K": 34}, "doping_at_that_power_factor_per_cm3": {"300 K": 7e+20, "600 K": 1e+21, "900 K": 1e+21}, "seebeck_coefficient_at_that_power_factor_microvolt_per_K": {"300 K": -151, "600 K": -192, "900 K": -234}, "gap_of_these_bands_eV": 5.19}, "ground_state": {"method": "r²SCAN", "program": "dft", "energy_above_hull_meV_per_atom": 0, "magnetic_order": "none"}, "notes_on_the_results": {"notes": ["The bands have a gap of 5.19 eV, against a gap of 5.19 eV without spin–orbit coupling.", "Within 0.3 eV of their bottom, the conduction bands have minima at the zone-boundary point k = (1, 0, 0) (one valley), at a point near k = (0.24, 0.01, −0.37) (2 valleys, 0.05 eV higher), at a point near k = (0.06, 0, 0.25) (2 valleys, 0.22 eV higher), at a point near k = (0, 0.33, 0) (2 valleys, 0.23 eV higher) and further off at other points. Here k is in the reciprocal axes of the conventional cell. Valleys with a barrier of under 15 meV between them count as one.", "The highest power factor is sought among the dopings of 10¹⁷ to 10²¹ per cm³ that give the coefficient the carriers' own sign, and leave the Fermi level within 0.5 eV of the gap. At 600 and 900 K it is still rising at one of those limits."]}, "run_times": {"this_property": ["r²SCAN+SOC single point with band energies, 2 runs (14 atoms, 48 k-points): 20 s (bands at 70 k-points) and 29 s (bands at 128 k-points) on 16 vCPUs.", "BoltzTraP2, band interpolation and Boltzmann transport (14 atoms, 16 bands, 162 irreducible k-points): 6 s on 4 vCPUs (AMD EPYC).", "BoltzTraP2, band interpolation and search for valleys (14 atoms, 16 bands, 162 irreducible k-points): 2 s on 4 vCPUs (AMD EPYC).", "Together these used 14 vCPU-minutes."]}}